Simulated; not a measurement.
{"formula": "CaZn6Ga2", "space_group": "P4/mmm", "property": "electric field gradients and quadrupole couplings", "method": {"name": "r²SCAN", "program": "dft", "known_error": "In our tests on 74 crystals, 83 quadrupole couplings of various elements lay typically 10% from the measured ones, and within 25% four times in five, though small ones can be far off."}, "notes": ["The gradients are for atoms at rest. Vzz is the tensor's principal value of largest size. A coupling is the size of eQVzz/h, for the isotope's tabulated quadrupole moment Q (Stone, IAEA, INDC(NDS)-0833, 2021). A site's number counts its element's sites in the structure's order."], "caution": "Some of these results are doubtful; see the notes after them.", "values": {"sites": {"Ca": {"Vzz_1e21_V_per_m2": 0.92, "asymmetry": 0.0, "isotope": "43Ca", "quadrupole_coupling_size_MHz": 0.907, "highest_NQR_line_MHz": 0.194}, "Zn1": {"Vzz_1e21_V_per_m2": -2.03, "asymmetry": 0.0, "isotope": "67Zn", "quadrupole_coupling_size_MHz": 6.0, "highest_NQR_line_MHz": 1.8}, "Zn2": {"Vzz_1e21_V_per_m2": 0.59, "asymmetry": 0.0, "isotope": "67Zn", "quadrupole_coupling_size_MHz": 1.75, "highest_NQR_line_MHz": 0.525}, "Zn3": {"Vzz_1e21_V_per_m2": 2.13, "asymmetry": 0.78, "isotope": "67Zn", "quadrupole_coupling_size_MHz": 6.28, "highest_NQR_line_MHz": 1.72}, "Ga": {"Vzz_1e21_V_per_m2": 3.06, "asymmetry": 0.0, "Vzz_axis": "along c (towards a neighbouring Ga)", "isotope": "69Ga", "quadrupole_coupling_size_MHz": 12.7, "highest_NQR_line_MHz": 6.33}}}, "structure": {"cell": {"a": 4.132, "c": 8.797}, "sites": [["Ca", "1a", 0, 0, 0], ["Zn", "1b", 0, 0, 0.5], ["Zn", "1d", 0.5, 0.5, 0.5], ["Zn", "4i", 0, 0.5, 0.3047], ["Ga", "2h", 0.5, 0.5, 0.1413]], "relaxed_in": "r²SCAN", "starting_structure": "a calculated one from the Alexandria database"}, "ground_state": {"method": "r²SCAN", "program": "dft", "energy_above_hull_meV_per_atom": 67, "magnetic_order": "none"}, "notes_on_the_results": {"notes": ["By Löwdin's projections, Ga's p orbital along the axis of Vzz holds 0.96 electrons, and the two across it 1.09 each on average. These counts move charge from anions to cations, so they compare only between sites with like neighbours, and to about 0.03 electron. In our tests an imbalance of under 0.2 electron followed the gradient poorly.", "At Ca, Zn1, Zn2 and Zn3, a coarser mesh of k-points may change the gradient by up to a quarter, or by 0.04 × 10²¹ V/m² where it is small."]}, "run_times": {"this_property": ["r²SCAN single point with electric field gradients (9 atoms, 2,700 k-points): 16 s on 16 vCPUs (AMD EPYC).", "r²SCAN single point with electric field gradients (9 atoms, 1,210 k-points): 26 s on 4 vCPUs (AMD EPYC).", "r²SCAN single point (9 atoms, 576 k-points): 24 s on 4 vCPUs (AMD EPYC).", "Together these used 7.6 vCPU-minutes."]}}